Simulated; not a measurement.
{"formula": "V3Fe4", "space_group": "R-3", "property": "magnetocrystalline anisotropy and orbital moments", "method": {"name": "r²SCAN with spin–orbit coupling, in the projected form, by second variation, summed by tetrahedra, without the spins' canting", "program": "dft", "known_error": "On 20 ferromagnetic metals in our tests, given their measured structures and orders, it had the measured easy direction for 16 and the anisotropy constant within a factor of two for 10, but another order can reverse its sign. r²SCAN has no unique form for spins that can tilt. On 60 random magnets with small cells, in the DFT code but with smearing, older PAW data and coarser k-meshes, the spin–orbit part in its multicollinear form, which we trust less, differed from the projected form's by a median of 21%, and had the other sign for 6."}, "notes": ["The anisotropy is for 0 K, and includes the dipolar energy. We haven't tested the orbital moments against measurements.", "The remaining notes are on the crystal's structure and ground state.", "r²SCAN puts the magnetic metals Cr, Fe and Co too low in energy beside many of their compounds, so one that has been made can seem unstable, most of all where that element is among its competing phases.", "r²SCAN can give a metal moments that are too large, or that the real one lacks, and can choose the wrong order."], "caution": "Some of these results are doubtful; see the notes after them.", "structure": {"cell": {"a": 10.939, "c": 5.066}, "sites": [["V", "18f", 0.0463, 0.2356, 0.1707], ["Fe", "3a", 0, 0, 0], ["Fe", "3b", 0, 0, 0.5], ["Fe", "18f", 0.0478, 0.2389, 0.6677]], "relaxed_in": "r²SCAN", "starting_structure": "a calculated one from the Alexandria database"}, "values": {"anisotropy_constant_MJ_per_m3": 0.01, "anisotropy_energy_meV_per_magnetic_atom": 0.0008, "easy_axis": "c", "direction_is_clear_of_the_k_point_error": false, "spin_magnetisation_T": 0.61, "orbital_moments_μB": {"spins along c": {"V": -0.026, "Fe1": 0.041, "Fe2": 0.055, "Fe3": 0.046}, "spins along a": {"V": -0.027, "Fe1": 0.046, "Fe2": 0.055, "Fe3": 0.045}}}, "ground_state": {"method": "r²SCAN", "program": "dft", "energy_above_hull_meV_per_atom": 45, "magnetic_order": "ferrimagnetic"}, "notes_on_the_results": {"notes": ["In the calculated order, spins are opposed in all of the Fe1–V pairs at 2.52 Å and in none of the Fe1–Fe2 pairs at 2.53 Å. An element's sites are numbered as they come in the structure. The real crystal's pattern can be another.", "Spin–orbit coupling is added to the collinear state by second variation. In r²SCAN the spin moments within atomic spheres are V −1.40, Fe1 2.44, Fe2 2.83, Fe3 2.48 μB. The magnetic atoms are taken to be those of V, Fe1, Fe2 and Fe3.", "The easy axis comes out as c. Spins at right angles to it, along a, cost 0.0008 meV per magnetic atom more, so K = 0.0104 MJ/m³, to within about 0.0082 from the k-points and how they are summed. K is too near its error, so which direction is easier isn't settled.", "In meV per magnetic atom, the energy along a less that along c is made of −0.0002 from spin–orbit coupling in second variation with smearing, +0.0003 from removing the smearing and +0.0008 from the dipolar fields between the atoms (without a sample's shape). Half the change in each element's spin–orbit energy is V +0.0004, Fe −0.0007. That splits what two elements cause together equally between them, and would add up to the first part if second order were exact. The shares leave out what removing the smearing adds, so they are at best a rough guide to which element causes the anisotropy.", "Orbital moments are means over a site's atoms, projected on orthogonalised (Löwdin) atomic orbitals, in second variation, and positive where parallel to the atom's spin.", "The anisotropy field 2|K|/M would be 0.043 T and the hardness 0.19, but no field, magnetic hardness or energy product is given as a value, since K's sign isn't settled.", "The dipolar part is summed over the spin density of the run without spin–orbit coupling. It leaves out each atom's field on itself, taking an atom to be all the points that lie nearest to it.", "In its projected form, r²SCAN sees the spin density only along the direction that is being tested, so a tilt of the spins away from that direction has no exchange field. Symmetry lets the spins cant when they lie along some of these directions. The projected form leaves out the energy of that canting, which can exceed the whole anisotropy, and reverse its sign.", "The finest k-mesh has 2,048 points. The directions' energies are summed on it by tetrahedra, which have no smearing but converge more slowly with the k-mesh. The density, the spin and orbital moments and the elements' shares have a Gaussian smearing of 0.1 eV. The PAW data and the cutoff, of 561 eV, are the defaults of the DFT code."]}, "run_times": {"this_property": ["r²SCAN single point (14 atoms, 256 k-points, spin-polarised): 25 s on 8 vCPUs (Intel Xeon).", "NumPy and SciPy, dipolar sum over the spin density: 4 s on 8 vCPUs (Intel Xeon).", "r²SCAN single point with force-theorem magnetic anisotropy, continued from the converged state (14 atoms, 256 k-points, 2,048-point k-mesh for the non-self-consistent bands, spin-polarised): 5.1 min on 8 vCPUs (Intel Xeon).", "Together these used 44 vCPU-minutes."]}}